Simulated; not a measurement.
{"formula": "CrTi2Te6", "space_group": "P-3m1", "property": "orbital make-up of the electronic states", "method": {"name": "r²SCAN+rVV10, with Löwdin's projections of the states", "program": "our DFT code", "known_error": "In our tests on 61 crystals, our DFT code and VASP agreed within 0.05 eV on a centre and 1 point on a share nine times in ten, but another choice of orbitals often changes a share by 10 to 60% of itself, and typically moves a centre by 0.1 eV, or by 0.3 for an early metal's d and 0.7 for a metal's p."}, "notes": ["Our DFT code projects the states on free atoms' orbitals, made orthogonal by Löwdin's method, and our own script averages over energy, so counts and shares are approximate.", "A shell's centre is the mean energy of the middle 80% of its filled states, over all its element's atoms, and its marks are the means around their 10% and 90% points. Its count includes its share of the bonds, so a formally empty shell has one too.", "Energies are from the Fermi level, and states are counted down to −17 eV. A shell may have gaps between its marks, so its centre is a mean and needn't be a level. Weight in a distant band can pull a mark far out, and the centre too.", "Densities of states are of both spins, and are converged to about 5%, except beside narrow peaks and in dips. Those at the Fermi level are averaged over about 0.1 eV, so beside a steep edge they take in its tail.", "The rest of the states lies in shells that aren't named, such as most elements' outer s, or in no orbital, as between the atoms. Most metals' empty p shells aren't projected on, so their neighbours' counts and shares take in part of that weight.", "These states are calculated without spin–orbit coupling, which would split Te 5p.", "The remaining notes are on the crystal's structure and ground state.", "r²SCAN+rVV10 can give a metal moments that are too large, or that the real one lacks, and can choose the wrong order."], "caution": "The crystal's structure or ground state is in some doubt; see the notes after the results.", "values": {"filled_shells": {"Cr 3d": {"electrons_per_atom": 5.0, "centre_eV": -1.88, "lower_mark_eV": -4.1, "upper_mark_eV": -0.8}, "Ti 3d": {"electrons_per_atom": 2.8, "centre_eV": -2.36, "lower_mark_eV": -5.8, "upper_mark_eV": -0.8}, "Te 5s": {"electrons_per_atom": 1.8, "centre_eV": -11.12, "lower_mark_eV": -12.0, "upper_mark_eV": -8.3}, "Te 5p": {"electrons_per_atom": 4.3, "centre_eV": -2.73, "lower_mark_eV": -4.6, "upper_mark_eV": -1.0}}, "states_at_the_fermi_level_per_eV_per_atom": 0.41, "mean_states_per_eV_per_atom_in_ranges_from_the_fermi_level": {"−1.5 to 0 eV": 0.67, "−0.3 to 0 eV": 0.31, "0 to 0.3 eV": 0.49, "0 to 1.5 eV": 0.88}, "shares_at_the_fermi_level_percent": {"Te 5p": 45, "Ti 3d": 43, "Cr 3d": 8, "Te 5s": 1, "the rest": 3}, "states_at_the_fermi_level_per_eV_per_atom_of_its_element": {"Cr 3d": 0.28, "Ti 3d": 0.79, "Te 5s": 0.007, "Te 5p": 0.28}}, "structure": {"cell": {"a": 3.804, "c": 19.255}, "sites": [["Cr", "1a", 0, 0, 0], ["Ti", "2c", 0, 0, 0.3299], ["Te", "2d", "1/3", "2/3", 0.0811], ["Te", "2d", "1/3", "2/3", 0.4172], ["Te", "2d", "1/3", "2/3", 0.7577]], "relaxed_in": "r²SCAN+rVV10", "starting_structure": "a calculated one, made by putting other elements into a structure from the Materials Project or the Crystallography Open Database and relaxing it with the learned potential PET-OMat"}, "ground_state": {"method": "r²SCAN+rVV10", "program": "our DFT code", "energy_above_hull_meV_per_atom": 6, "magnetic_order": "ferromagnetic", "kind_of_order_is_decided_in_this_method": false}, "notes_on_the_results": {"notes": ["Within 1.5 eV of the Fermi level the density of states, per eV and atom and averaged over about 0.1 eV, is highest (1.95) at +1.25 eV. Within 1.5 eV of the Fermi level it is lowest (0.30) at −0.15 eV.", "The remaining notes are on the crystal's structure and ground state.", "The crystal's relaxation moved far from the starting structure.", "The crystal's relaxation began in space group P3m1 with 9 atoms in the primitive cell, and ended within 0.03 Å of the higher symmetry of space group P-3m1.", "The magnetic order is undecided, since the lowest states are too close to rank with confidence."]}, "run_times": {"this_property": ["Our DFT code, r²SCAN+rVV10 single point with density of states (9 atoms, 363 k-points, 1,600-point k-mesh for the density of states, spin-polarised): 50 s on 16 vCPUs (AMD EPYC)."]}}